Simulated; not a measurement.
{"formula": "Ca2Sb2O7", "space_group": "Imma", "property": "point defect", "of": {"defect": "La on Ca's site", "site": ["Ca", "4c", 0.25, 0.25, 0.25]}, "method": {"name": "r²SCAN supercell at one k-point, searched from several starting structures in PBEsol, relaxed in VASP, given its energies by single points in our DFT code, corrected for its size, and set against HSE06's band edges", "program": "VASP 6.6.1 for the supercells' structures, with our DFT code for their energies, our DFT code for the band edges and the permittivity, and pydefect 0.10.1 for the correction", "known_error": "Twenty donors' levels were 0.15 eV from measured ones on average, but the seven deeper than 0.1 eV were 0.4 off and the worst 1.4; formation energies were 0.5 eV off for Schottky and Frenkel pairs, nearly all in halides, and a like calculation of neutral oxygen vacancies was 0.8 eV off. All those tests but the oxygen vacancies' had VASP's energies for the supercells, and not our DFT code's. The cells weren't relaxed again in our DFT code, which would usually change the energies only slightly."}, "notes": ["Charges from +1 to −1 were calculated, in a supercell of 88 atoms whose images lie 10.5 Å apart. There, at one mean-value k-point, away from Γ, VASP relaxed twelve defect structures with PBEsol, and then, with r²SCAN, the best at each charge that the defect held. A relaxation stops, often at its first step in the second functional, once it is predicted to gain under 4 meV more in the first or 8 meV in the second, and that gain is counted. One that runs out of steps may have up to 50 meV left. The size correction (after Kumagai and Oba) uses a static permittivity of 12 to 21 by axis. Of two sites it is on the one that is lowest at a charge of +1, by 0.33 eV in PBEsol. Its other charges were started only there, and on another site its levels may differ.", "The remaining notes are on the crystal's structure and ground state.", "The gap in r²SCAN is typically 20 to 30% too narrow, by our tests."], "caution": "Some of these results are doubtful; see the notes after them.", "values": {"host_band_gap_eV": 3.78, "stable_charges": [1, 0], "transition_levels": [{"charges": "+1/0", "above_valence_band_eV": 3.76, "below_conduction_band_eV": 0.02, "kind": "shallow donor"}], "formation_energy_with_fermi_level_at_valence_band_top_eV": {"+1": -3.11, "0": 0.65, "-1": 4.99}, "formation_energy_with_fermi_level_in_mid_gap_eV": -1.22, "growth_for_these_energies": {"favours_the_defect": "most", "chemical_potentials_from_elements_at_0_K_eV": {"La": -6.71, "Ca": -5.21}, "in_equilibrium_with": ["solid CaSb₂O₆ from the Materials Project", "solid La₃Sb₅O₁₂ from the Materials Project", "solid Ca₂La₃Sb₃O₁₄ (structure by analogy)"]}}, "structure": {"cell": {"a": 7.314, "b": 10.228, "c": 7.479}, "sites": [["Ca", "4a", 0, 0, 0], ["Ca", "4c", 0.25, 0.25, 0.25], ["Sb", "4b", 0, 0, 0.5], ["Sb", "4d", 0.25, 0.25, 0.75], ["O", "4e", 0, 0.25, 0.8472], ["O", "8h", 0, 0.0938, 0.2713], ["O", "16j", 0.2086, 0.1182, 0.5634]], "relaxed_in": "r²SCAN", "starting_structure": "a calculated one from the Materials Project"}, "ground_state": {"method": "r²SCAN", "program": "our DFT code", "energy_above_hull_meV_per_atom": 0, "magnetic_order": "none"}, "notes_on_the_results": {"notes": ["Aligned by the mean electrostatic potential, HSE06's valence-band top lies 0.84 eV below r²SCAN's, and its conduction-band bottom 0.29 eV above r²SCAN's, whose gap is 2.65 eV with the supercell's settings. These values leave out spin–orbit coupling, which hardly changes the ground state's gap. Unless it is said below, a deep level stays put while those edges move, so its depth changes by that edge's shift.", "The formation energies and levels are from single points in our DFT code with r²SCAN, at the same k-point, on the structures that VASP relaxed: the perfect cell's and the defect's at charges of +1 and −1. The elements' energies are our DFT code's too, as the chemical potentials are. The structures, the spins, the orbitals that decide which states count and the band masses are VASP's. So are r²SCAN's own gap and band edges above.", "The level (+1/0) is shallow: no deeper state of its electron was found by a search that began in PBEsol, and a hydrogen-like model with a calculated band mass of 0.35 free-electron masses binds it by roughly 0.018 eV. No negative state was found to be stable in the gap (though the crossing (+1/−1) lies only 0.27 eV inside the conduction band).", "At a charge of +1, it has 8 O at 2.44 to 2.69 Å, where Ca had 8 O at 2.43 to 2.72 Å.", "At a charge of −1 it or the atoms near it can rearrange, but the best such structure that was found misses being stable by 0.56 eV where it comes nearest: it has 8 O at 2.15 to 2.76 Å, where Ca had 8 O at 2.43 to 2.72 Å.", "Where La has a partly filled d or f shell, its levels are less sure, since r²SCAN misplaces such a shell. At a charge of −1 the extra electrons spread widely from each of the search's usual starting structures that settled in PBEsol, whose conduction band lies too low. So four distorted starting structures were relaxed again at a k-point where that band lies 0.92 eV higher. The lowest structure that kept those electrons localised was relaxed in r²SCAN at the usual k-point, and kept them there too.", "O₂ is taken as no richer than at 1000 K and 1 bar, and all else is at 0 K. With the Fermi level less than 3.11 eV above the valence-band top its energy is below zero, so it would form until it had pushed the Fermi level back.", "Only the nearest neighbours are listed, so longer bonds may be left out. HSE06 often makes so wide a gap too narrow, by a few tenths of an eV or, in the widest, by over 2 eV, so levels may lie further from one edge or both than is given, and one just inside the true gap may be missed. The edges' error also passes into the formation energies of charged states, and of those with a shallow or localised carrier.", "The remaining notes are on the crystal's structure and ground state.", "Only estimates put some other structures of this formula higher, so one may still be lower. They rest partly on a stored DFT result in our DFT code's r²SCAN+rVV10, shifted by a fit to the scale of our DFT code's r²SCAN, and partly on structures that a learned potential relaxed, and DFT didn't."]}, "run_times": {"this_property": ["Our DFT code, r²SCAN single point, 4 runs: from 6 s (22 atoms, 45 k-points) to 2.1 min (88 atoms, 1 k-point, charged cell) on 4 vCPUs (Intel Xeon), summing to 3.9 min.", "Our DFT code, HSE06 single point with band energies (22 atoms, 45 k-points, bands at 2 k-points): 1.9 min on 16 vCPUs (AMD EPYC).", "Our DFT code, r²SCAN single point with band energies (22 atoms, 4×4×4 k-mesh, bands at 4 k-points): 14 s on 4 vCPUs (Intel Xeon 6975P-C).", "Our DFT code, r²SCAN DFPT Γ-point phonons, permittivity and Born charges with their ground state (22 atoms, 45 k-points, further k-points of its own for the field's response): 55 s on 16 vCPUs (AMD EPYC).", "pydefect, finite-size charge corrections, 16 runs: 2 to 4 s each on 4 vCPUs (AMD EPYC), summing to 40 s.", "Its runs, timed or not, include those on the perfect crystal, and any on an element, but not those behind its hull of competing phases."]}}